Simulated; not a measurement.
{"formula": "MnRuRhAl", "space_group": "F-43m", "property": "optical response and colour of a metal", "method": {"name": "r²SCAN", "program": "dft", "known_error": "In our tests on 21 metals, its reflectance near 633 nm missed the measured one by 4 percentage points in the median, but by 19 to 28 in copper, TiN and AuAl₂, and in an earlier test by 38 in VN."}, "notes": ["The spectrum is that of independent particles, without local fields or spin–orbit coupling. The free electrons' damping isn't calculated, but taken as 0.1 eV. The transitions between bands are smeared by 0.1 eV, and their lifetimes, which would smooth peaks and dips, are left out.", "A reflectance is a flat surface's at normal incidence, and the colour is that of its mirror reflection in daylight. They and ε are means over polarisations. The film is free-standing and has that mean ε, and the sunlight is AM1.5G. The sphere is far smaller than the wavelength, and a value for a range is a mean over photon energy. The dip is the lowest clear local minimum from 390 to 750 nm, and its place is only rough.", "These are the figures of the magnetic order that is given, and can change much with that order. The plasma energy and colour can be far off if the moments are false. Its magnetic order, with its orbitals, has less symmetry than the structure, and so adds to any difference between polarisations. Domains, or warmth, would average that part out.", "The lowest plasmon is taken as the first energy at which ε₁ rises through zero with an ε₂ under 2, or under 5 if that zero is sharp. The strongest peak of energy loss can lie far higher. Over 8 eV ε₁ often grazes zero, so the plasmon can be many eV wide, and another zero could have counted. Its energy hasn't been tested against measurement.", "The remaining notes are on the crystal's structure and ground state.", "r²SCAN can give a metal moments that are too large, or that the real one lacks, and can choose the wrong order."], "caution": "The crystal's structure or ground state is in some doubt; see the notes after the results.", "structure": {"cell": {"a": 5.982}, "sites": [["Mn", "4a", 0, 0, 0], ["Ru", "4c", 0.25, 0.25, 0.25], ["Rh", "4d", 0.75, 0.75, 0.75], ["Al", "4b", 0.5, 0.5, 0.5]], "relaxed_in": "r²SCAN", "starting_structure": "a calculated one from the Alexandria database"}, "values": {"unscreened_plasma_energy_of_free_electrons_eV": 3.65, "polarisation_of_plasmon_and_onset": "in the direction in which the crystal conducts best", "lowest_plasmon_eV": 19.57, "interband_onset_eV": null, "reflectance_percent": {"450 nm": 49, "550 nm": 53, "633 nm": 56, "650 nm": 57}, "permittivity_at_633_nm": {"ε1": 0.8, "ε2": 24}, "dip_in_reflectance": {"wavelength_nm": 440, "reflectance_percent": 48}, "interband_ε2": {"0.5 eV": 41, "0.75 eV": 21, "1 eV": 37, "1.25 eV": 34, "1.5 eV": 33, "2 eV": 23, "3 eV": 19, "5 eV": 7.3}, "colour_CIELAB": {"L*": 78, "a*": 1, "b*": 3, "C*": 4}, "sunlight_absorbed_by_an_opaque_piece_percent": 43, "daylight_through_a_10_nm_film_percent": 21, "width_of_hyperbolic_range_eV": null, "absorption_of_a_small_sphere_in_water_um2_per_um3": {"400 to 700 nm": 12, "700 to 1350 nm": 4.0}, "mean_interband_ε2_from_800_to_2500_nm": 32}, "ground_state": {"method": "r²SCAN", "program": "dft", "energy_above_hull_meV_per_atom": 8, "magnetic_order": "antiferromagnetic"}, "notes_on_the_results": {"notes": ["The free electrons' plasma energy is 3.65 eV (4.1 at 36° from b, 4.1 at 40° from c and 2.6 at 55° from a). The plasmon is given for light polarised in the direction in which the crystal conducts best. That polarisation's ε₁ first rises through zero at 0.78 eV, but with an ε₂ of 27 that is too damped to count as a plasmon. The lowest zero that is sharp, or has little loss, is the plasmon at 19.57 eV.", "Up to 8 eV, the mean ε₂ of the transitions between bands has a local peak of 39 at 1.1 eV. For light polarised in the direction in which the crystal conducts best, the ε₂ of the transitions between bands is already over 1 at 0.3 eV, the lowest energy that is looked at, so no onset is given. A clear window, in which it stays under 1 just above the plasmon, is looked for only where the plasmon lies under 5 eV.", "The absorption of a small sphere of it in water has no strong, clear peak between 0.5 and 5 eV, but rises to 72 μm² per μm³ by 5 eV. The sphere's plasmon needs ε₁ near −3.5 and a small ε₂.", "From 0.40 eV to 0.77 eV, ε₁ is negative for one polarisation and positive for another. But to count as hyperbolic it has to be larger in size than ε₂ in both, and no such range is 0.05 eV wide. Within that stretch it comes nearest at 0.57 eV, where ε is −41 + 45i at 45° from c and 19 + 21i at 55° from c.", "The order of its spins splits polarisations that the structure makes alike, so its contrast between polarisations and any hyperbolic range may owe something to that order, and aren't given as values.", "The remaining notes are on the crystal's structure and ground state.", "In its magnetic order, a distortion shifts atoms by up to 0.01 Å, which is averaged out in the structure that is given."]}, "run_times": {"this_property": ["r²SCAN single point with independent-particle optics (8 atoms, 864 k-points, 117 bands, k·p interpolation between the k-points, spin-polarised): 2.6 min on 4 vCPUs (AMD EPYC)."]}}